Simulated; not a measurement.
{"formula": "Ba3In3Sn", "space_group": "C2/m", "property": "Bader charges", "method": {"name": "r²SCAN, with Bader's analysis of the density", "program": "our DFT code", "known_error": "In our tests on over 100 crystals, our DFT code's and VASP's mean charges of an element differed by 0.01 e in the median, and by about 0.3 e at most, in perchlorates, where our DFT code's match a calculation with all the electrons."}, "notes": ["Sites are numbered by element in the order of the structure's list, and are given only where an element's atoms differ by 0.05 e or more.", "A Bader charge is not an oxidation state: in a salt it's usually smaller, and in an alloy it also counts how the atoms share the space.", "Our own script averages the atoms' charges, and gives any maximum of the density on a bond between two like atoms of a non-metal or metalloid to those atoms.", "Electrons between the atoms, as in an electride, count as an atom's unless the density has a maximum there.", "The values leave out spin–orbit coupling."], "values": {"mean_charges_e": {"Ba": 1.16, "In": -0.85, "Sn": -0.95}, "charges_of_unlike_sites_e": {"In1": -0.38, "In2": -1.16, "In3": -1.0}, "mean_basin_volumes_Å3": {"Ba": 33.1, "In": 42.7, "Sn": 38.0}}, "structure": {"cell": {"a": 13.447, "b": 4.807, "c": 17.292, "beta": 108.19}, "sites": [["Ba", "4i", 0.0135, 0, 0.3908], ["Ba", "4i", 0.1128, 0, 0.9241], ["Ba", "4i", 0.2382, 0, 0.2341], ["In", "4i", 0.3344, 0, 0.4595], ["In", "4i", 0.4013, 0, 0.9217], ["In", "4i", 0.4803, 0, 0.7699], ["Sn", "4i", 0.2864, 0, 0.6205]], "relaxed_in": "r²SCAN", "starting_structure": "a calculated one from the Alexandria database"}, "ground_state": {"method": "r²SCAN", "program": "our DFT code", "energy_above_hull_meV_per_atom": 100, "magnetic_order": "none"}, "run_times": {"this_property": ["Our DFT code, r²SCAN single point with Bader charges (14 atoms, 200 k-points): 32 s on 16 vCPUs (Intel Xeon)."]}}